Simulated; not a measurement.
{"formula": "RbPt(SO4)2", "space_group": "P-1", "property": "lattice thermal conductivity", "of": {"temperature_K": 600}, "method": {"name": "the phonons' Boltzmann equation with three-phonon, four-phonon and isotope scattering but none by spins, and wave-like tunnelling between branches, on forces from r²SCAN", "program": "The DFT code, phono3py 4.13 and FourPhonon 1.3, with our own scripts for the force constants", "known_error": "In our test of r²SCAN near 300 K on 7 crystals with such strongly damped phonons, it was typically a factor of 1.4 from the measured value, and mostly too low. None of those was a metal or a magnet, or held hydrogen."}, "notes": ["The crystal is taken as perfectly ordered, and any mixing of its elements on one kind of site, as in a solid solution, would usually lower the conductivity, and greatly if their masses differ widely.", "The conductivity is a mean over directions, for the perfect lattice as it is at 0 K, whether or not that survives to this temperature.", "The force constants were fitted to the forces in 70 randomly displaced supercells, with Born charges found by perturbation theory with PBEsol+U, on the crystal as relaxed in that, with a U of 2.5 eV on Pt.", "The forces are those of the antiferromagnetic state that was calculated, at 0 K. Heat that the spins carry is left out, and so is their scattering of phonons. That scattering would lower the lattice's part, above all where the spins are disordered. In our test at 300 K, MnF₂, MnO and MnTe, and NiO and Fe₂O₃ with a U, came out at 0.7 to 1.4 times their measured conductivities, but Cr₂O₃ at 3.4 times.", "The strongest bonds set the cubic forces' share, which says little of a loosely held atom.", "The carriers' medians are weighted by the heat that each mode carries, and that of the free path needn't be the product of the other two. These medians follow whichever modes still carry the heat, so more scattering can raise them.", "The carriers' speed along a direction is only its part that way, and the figures that name no direction are of the mean.", "Branches are counted from the lowest at each wavevector.", "The phonons' mesh has 715 wavevectors, and a listed mode's share of the heat is that of all its equivalent wavevectors together. The modes nearest Γ also stand for the longer waves that the mesh misses, so their shares, and those of the lowest frequencies, depend on the mesh. The four-phonon rates are sampled at random, so the lifetime and share of a mode that is scattered mostly that way can be far off.", "Tunnelling between branches is in the conductivity, and is left out of the shares of the heat and of the medians.", "The heat capacity and the diffusivity too are the vibrations' alone.", "Wavevectors q are in the reciprocal axes of the conventional cell.", "The values leave out spin–orbit coupling.", "The remaining notes are on the crystal's structure and ground state.", "With spin–orbit coupling a gap in r²SCAN is usually too narrow, so it needn't be nearer the real one than the gap without.", "The magnetic orders were compared without spin–orbit coupling, which is strong on Pt, and can change which is lowest.", "r²SCAN can choose the wrong magnetic order, or give one to a crystal that really has none."], "caution": "Some of these results are doubtful; see the notes after them.", "structure": {"cell": {"a": 4.185, "b": 5.059, "c": 8.877, "alpha": 78.02, "beta": 89.15, "gamma": 75.52}, "sites": [["Rb", "1a", 0, 0, 0], ["Pt", "1g", 0, 0.5, 0.5], ["S", "2i", 0.4572, 0.6153, 0.7372], ["O", "2i", 0.2111, 0.7301, 0.5975], ["O", "2i", 0.2428, 0.5903, 0.3142], ["O", "2i", 0.3224, 0.4496, 0.8617], ["O", "2i", 0.4498, 0.1474, 0.2295]], "relaxed_in": "r²SCAN", "starting_structure": "a calculated one from the Alexandria database"}, "values": {"conductivity_W_per_m_K": 0.91, "conductivity_by_axis_W_per_m_K": {"a": 1.5, "b": 0.56, "c": 0.78}, "principal_conductivities_W_per_m_K": [0.41, 0.78, 1.5], "isotopically_pure_conductivity_W_per_m_K": 0.91, "conductivity_in_100_nm_grains_W_per_m_K": 0.87, "conductivity_by_axis_within_one_100_nm_grain_W_per_m_K": {"a": 1.5, "b": 0.54, "c": 0.76}, "frequency_below_which_heat_is_carried_in_100_nm_grains_cm-1": {"50%": 51, "90%": 538}, "percent_of_heat_by_the_lowest_three_branches_in_100_nm_grains": 56, "lattice_thermal_diffusivity_mm2_per_s": 0.37, "isochoric_heat_capacity_MJ_per_m3_K": 2.42, "heat_carriers": {"median_free_path_nm": 2.4, "median_speed_km_per_s": 1.7, "median_lifetime_ps": 1.5, "percent_of_heat_capacity_that_carries_half_the_heat": 3.2}, "heat_carriers_along_the_best_direction": {"median_speed_km_per_s": 1.5, "median_lifetime_ps": 1.2, "percent_of_heat_capacity_that_carries_half_the_heat": 3.5}, "heat_carriers_along_the_worst_direction": {"median_speed_km_per_s": 1.0, "median_lifetime_ps": 2.4, "percent_of_heat_capacity_that_carries_half_the_heat": 0.52}, "frequency_below_which_heat_is_carried_cm-1": {"50%": 48, "90%": 536}, "percent_of_heat_by_frequency_cm-1": {"0 to 100": 69, "100 to 200": 9, "200 to 300": 5, "300 to 400": 3, "400 to 500": 1, "500 to 600": 8, "over 600": 5}, "percent_of_heat_by_branch": {"1": 15, "2": 20, "3": 23, "4": 4, "5": 3, "6": 2, "7 to 36": 33}, "modes_that_carry_the_most_heat": [{"branch": 3, "at": "q = (1/13, 0, 0)", "equivalent_wavevectors": 2, "frequency_cm-1": 23, "speed_km_per_s": 3.8, "lifetime_ps": 9.1, "percent_of_heat": 2.6}, {"branch": 3, "at": "q = (1/13, 1/11, 0)", "equivalent_wavevectors": 2, "frequency_cm-1": 26, "speed_km_per_s": 3.6, "lifetime_ps": 5.5, "percent_of_heat": 1.5}, {"branch": 3, "at": "q = (0, 1/11, 0)", "equivalent_wavevectors": 2, "frequency_cm-1": 14, "speed_km_per_s": 2.1, "lifetime_ps": 15, "percent_of_heat": 1.4}, {"branch": 3, "at": "q = (0, 0, 1/5)", "equivalent_wavevectors": 2, "frequency_cm-1": 25, "speed_km_per_s": 3.3, "lifetime_ps": 4.4, "percent_of_heat": 1.2}, {"branch": 3, "at": "q = (1/13, −1/11, 0)", "equivalent_wavevectors": 2, "frequency_cm-1": 24, "speed_km_per_s": 3.4, "lifetime_ps": 6.2, "percent_of_heat": 1.2}, {"branch": 2, "at": "q = (1/13, 0, 1/5)", "equivalent_wavevectors": 2, "frequency_cm-1": 20, "speed_km_per_s": 2.2, "lifetime_ps": 9.1, "percent_of_heat": 0.9}, {"branch": 1, "at": "q = (1/13, 1/11, 0)", "equivalent_wavevectors": 2, "frequency_cm-1": 13, "speed_km_per_s": 1.7, "lifetime_ps": 14, "percent_of_heat": 0.8}, {"branch": 2, "at": "q = (1/13, 0, 0)", "equivalent_wavevectors": 2, "frequency_cm-1": 16, "speed_km_per_s": 2.6, "lifetime_ps": 5.9, "percent_of_heat": 0.8}], "heat_capacity_weighted_anharmonic_linewidth_percent_of_frequency": 7.9, "that_linewidth_without_four_phonon_scattering_percent": 4.0, "cubic_forces_at_classical_thermal_displacements_percent_of_harmonic": 20, "four_phonon_percent_of_heat_carrying_phonons_scattering": 29, "tunnelling_percent_of_conductivity": 38}, "ground_state": {"method": "r²SCAN", "program": "dft", "energy_above_hull_meV_per_atom": 7, "magnetic_order": "antiferromagnetic"}, "notes_on_the_results": {"notes": ["The direction of the lowest principal value lies 7° from the normal to a and c.", "The conductivity would be 39% higher without four-phonon scattering, and 3% lower in the relaxation-time approximation.", "Our own correction for the longest sound waves, which phono3py's mesh samples poorly, gives 5% of the conductivity.", "The grains' walls are taken to scatter every phonon. The conductivity in grains includes 0.34 W/(m K) of tunnelling, which was calculated again with the walls' scattering added to the modes' widths. The values by axis within one grain include tunnelling.", "Tunnelling isn't calculated again for the mean values without four-phonon scattering and with one isotope of each element, but is held at 0.34 W/(m K).", "By the fitted force constants, the lowest optical mode at Γ is 59 cm⁻¹, with 76% of its kinetic energy on Rb and 15% on Pt; and the lowest mode of the waves that double the cell, at q = (0, 1/2, 0), is 21 cm⁻¹, moving the atoms mostly along a, with 54% of its kinetic energy on Pt, 31% on O and 15% on S. Under 40 cm⁻¹ the fit can be off by tens of cm⁻¹, and can hide a weak instability. A mode can be low because its atoms are heavy, so these shares needn't show which atom is held most loosely.", "At 600 K its phonons are strongly damped. Heat then also shifts their frequencies, which is left out, and can change the value by a third or more.", "The fitted force constants give no imaginary phonon.", "Its harmonic spectrum, by frozen waves, leaves it unsettled whether any mode is imaginary.", "The remaining notes are on the crystal's structure and ground state.", "Without a U, the gap in r²SCAN of a compound with moments on an open d shell can be several times too narrow."]}, "run_times": {"this_property": ["Drawing of randomly displaced supercells: 3 s on 4 vCPUs (Intel Xeon).", "r²SCAN single point, 74 runs (spin-polarised): from 15 s (96 atoms, 4 k-points) to 3.1 min (120 atoms, 2×2×2 k-mesh) on 16 vCPUs, summing to 71 min.", "PBEsol+U single point, 4 runs (24 atoms, spin-polarised): from 8 s (36 k-points) to 39 s (140 k-points) on 16 vCPUs (Intel Xeon), summing to 83 s.", "PBEsol+U single point, 2 runs (24 atoms, 16 k-points, spin-polarised, light settings): 14 to 20 s each on 4 vCPUs (Intel Xeon).", "PBEsol+U search for the lowest filling of the orbitals, 2 runs (24 atoms, 12 k-points, spin-polarised, light settings): 11 to 13 s each on 4 vCPUs (Intel Xeon).", "PBEsol+U relaxation (24 atoms, 72 k-points, spin-polarised, 9 steps): 33 s on 16 vCPUs (Intel Xeon).", "PBEsol+U single point with band energies, 2 runs (24 atoms, 140 k-points, spin-polarised): 46 s (bands at 106 k-points) and 60 s (bands at 197 k-points) on 16 vCPUs (Intel Xeon).", "PBEsol+U DFPT permittivity and Born charges with their ground state (24 atoms, 140 k-points, further k-points of its own for the field's response, spin-polarised): 3.3 min on 16 vCPUs (Intel Xeon).", "phono3py and FourPhonon, phonon Boltzmann transport with three-phonon scattering and randomly sampled four-phonon processes, after a fit of force constants to given forces (12 atoms, 715 three-phonon q-points): 7.7 min on 16 vCPUs (AMD EPYC).", "Together these used 23 vCPU-hours."]}}